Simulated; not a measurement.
{"material": "amorphous Al₆₈Mg₃₂ oxynitride with 18% N", "family": "silicate glasses and oxynitrides", "design": {"base": "Al", "second": "Mg", "second_percent": 32, "third": null, "third_percent": 0, "fourth": null, "fourth_percent": 0, "nitrogen": 18}, "nominal_atomic_percent": {"Al": 30.5, "Mg": 14.35, "N": 9.93, "O": 45.22}, "method": "One cell of this glass, which learned potentials quenched from the melt and DFT then relaxed. One cell's values scatter about the glass's. Springs kept the hot anions from pairing. So fast a quench leaves more disorder than a real glass has, and the composition may really crystallise or unmix. VASP then calculated the cells in r²SCAN+rVV10 at one k-point, without spin. A cell counts as relaxed if no force is over 0.15 eV/Å. A learned potential proposes how the ions follow a strain or a field, and directions in which it slides are pinned. That can leave one cell's modulus a fifth too high. The moduli are Voigt's averages, an upper bound. Neighbours are counted within 1.32 times the cation's usual distance to its three nearest anions, and their means are over the cations. The mean bond length averages each kind of bond's median. The formation energy is from the elements' crystals and molecules, whose runs had their own cutoff and k-meshes, with no correction. The electrons' responses are plain r²SCAN's. The spectrum is of independent electrons on a finer mesh, with the empty bands raised by HSE06's shift. Tauc's line is fitted where α is 30,000 to 200,000 per cm, and no gap is given where it ends well below the cells' lowest transitions. The index is at 633 nm, from ε∞ in a finite field, with that spectrum's dispersion.", "check_against_measurements": {"summary": "Against measurements on dense films and bulk glasses of oxides and oxynitrides, this method's mean error, and its root-mean-square error in a change, were: density 1% low and 5% (45 cases); Young's modulus 18% low and 21% (29 cases); index 1% high and 3% (34 cases); dielectric constant κ 3% low and 37% (76 cases); Tauc gap 13% low and 23% (31 cases, and 1 with no value). Over amorphous materials of all sorts, they were 1% high and 2% for 50 bond lengths, and 1% high and 13% for 53 coordination numbers. No formation energy or thermal conductivity was compared.", "properties": {"density": {"bar": "met", "least_change_taken_as_resolved": "12%"}, "Young's modulus": {"bar": "missed, with an error in a change of 21% (23% among films), against a bar of 11% and 64% for predicting no change", "least_change_taken_as_resolved": "26%"}, "refractive index": {"bar": "missed, with an error in a change of 4.1% among films, against a bar of 3.5% and 19% for predicting no change", "least_change_taken_as_resolved": "7%"}, "dielectric constant κ": {"bar": "missed, with an error in a change of 37% (45% among films), against a bar of 15% and 90% for predicting no change", "least_change_taken_as_resolved": "57%"}, "Tauc gap": {"bar": "missed, with an error in a change of 23%, against a bar of 9% and 39% for predicting no change", "least_change_taken_as_resolved": "26%"}, "mean bond length": {"bar": "missed, with an error in a change of 2.7% among films, against a bar of 2% and 22% for predicting no change", "least_change_taken_as_resolved": "4%"}, "mean coordination number": {"bar": "missed, with an error in a change of 13% (15% among films), against a bar of 10% and 69% for predicting no change", "least_change_taken_as_resolved": "17%"}}}, "atoms_in_the_cell": {"Al": 29, "Mg": 14, "N": 9, "O": 44}, "density_g_per_cm3": 3.118, "youngs_modulus_gpa": 149.321, "mean_coordination": 4.419, "mean_bond_length_angstrom": 1.893, "formation_energy_ev_per_atom": -2.781, "bulk_modulus_gpa": 96.062, "shear_modulus_gpa": 60.165, "failures": [], "structure_from_the_learned_potential": {"cubic_cell_side_angstrom": 10.147, "positions_angstrom": {"Al": [[9.98, 5.518, 0.274], [1.127, 0.954, 2.403], [4.338, 7.539, 5.736], [6.618, 8.727, 7.546], [5.154, 7.473, 2.633], [1.37, 3.453, 4.766], [8.085, 1.302, 9.238], [2.394, 2.18, 7.405], [1.906, 9.643, 5.215], [1.348, 3.059, 0.038], [0.171, 8.283, 0.727], [6.949, 1.461, 6.819], [5.129, 4.429, 0.609], [0.962, 0.085, 9.263], [3.713, 9.698, 7.803], [10.125, 5.286, 3.261], [1.936, 7.537, 7.422], [3.28, 3.104, 2.56], [9.925, 1.292, 6.718], [9.079, 7.47, 8.243], [6.189, 9.634, 4.495], [5.205, 4.194, 4.979], [9.021, 0.337, 4.592], [8.809, 2.206, 1.936], [3.787, 1.688, 10.004], [3.202, 5.084, 6.716], [8.267, 3.471, 5.069], [8.194, 7.492, 3.1], [7.237, 5.748, 6.455]], "Mg": [[3.894, 9.875, 2.567], [5.976, 1.988, 2.225], [7.747, 4.464, 8.806], [2.592, 6.353, 4.307], [9.639, 7.79, 5.699], [4.411, 1.585, 5.214], [7.273, 6.819, 0.485], [7.151, 4.672, 2.455], [5.403, 3.437, 7.935], [8.106, 9.808, 1.937], [4.89, 6.667, 8.764], [6.036, 9.648, 10.124], [0.314, 4.6, 7.189], [2.691, 5.957, 1.4]], "N": [[8.727, 8.037, 1.504], [2.127, 1.679, 9.177], [0.14, 9.815, 5.72], [8.386, 1.682, 5.691], [7.833, 7.53, 6.79], [2.539, 7.999, 5.701], [7.56, 1.229, 0.852], [0.984, 2.594, 6.402], [4.413, 5.742, 5.508]], "O": [[6.712, 6.608, 2.621], [3.784, 1.486, 1.631], [7.836, 9.198, 3.946], [1.037, 6.746, 0.633], [1.74, 2.421, 3.307], [9.807, 3.928, 4.325], [3.535, 3.499, 7.358], [9.41, 6.717, 4.077], [6.425, 7.946, 9.232], [2.158, 9.063, 8.367], [9.727, 1.105, 8.508], [3.79, 3.243, 4.368], [5.079, 3.817, 2.293], [7.671, 2.885, 3.111], [0.38, 4.253, 9.304], [6.14, 5.281, 7.808], [5.514, 8.973, 1.752], [0.318, 6.866, 7.294], [1.073, 9.846, 0.942], [5.286, 8.173, 4.377], [2.626, 3.854, 1.008], [4.872, 3.026, 9.741], [1.729, 5.002, 5.752], [7.214, 0.107, 8.275], [6.933, 4.771, 4.824], [3.146, 0.663, 6.465], [2.173, 10.046, 3.52], [9.517, 0.798, 2.962], [5.763, 2.71, 6.096], [1.684, 5.195, 3.103], [8.718, 6.164, 9.357], [8.548, 4.547, 6.727], [9.869, 8.749, 9.192], [5.339, 0.765, 3.689], [6.133, 10.119, 6.154], [4.472, 6.034, 0.432], [4.801, 8.317, 7.308], [6.868, 4.758, 0.459], [9.216, 4.985, 1.791], [3.027, 6.279, 7.996], [4.532, 0.301, 9.155], [7.295, 2.586, 8.283], [0.255, 2.248, 1.171], [3.461, 7.229, 2.731]]}}, "structure_relaxed_by_dft": {"cubic_cell_side_angstrom": 10.132, "positions_angstrom": {"Al": [[9.959, 5.509, 0.273], [1.113, 0.946, 2.4], [4.332, 7.528, 5.723], [6.607, 8.711, 7.541], [5.151, 7.472, 2.633], [1.368, 3.441, 4.759], [8.074, 1.299, 9.231], [2.393, 2.178, 7.394], [1.901, 9.625, 5.211], [1.334, 3.054, 0.033], [0.166, 8.275, 0.729], [6.942, 1.46, 6.813], [5.13, 4.426, 0.607], [0.965, 0.082, 9.252], [3.719, 9.681, 7.793], [10.114, 5.272, 3.253], [1.932, 7.525, 7.42], [3.264, 3.102, 2.558], [9.909, 1.286, 6.713], [9.063, 7.461, 8.229], [6.18, 9.627, 4.501], [5.197, 4.188, 4.955], [9.011, 0.325, 4.59], [8.792, 2.196, 1.939], [3.786, 1.688, 9.99], [3.202, 5.073, 6.702], [8.25, 3.455, 5.054], [8.179, 7.477, 3.093], [7.228, 5.742, 6.44]], "Mg": [[3.884, 9.858, 2.559], [5.959, 1.986, 2.221], [7.748, 4.46, 8.786], [2.576, 6.356, 4.297], [9.633, 7.767, 5.689], [4.407, 1.58, 5.208], [7.263, 6.802, 0.485], [7.139, 4.662, 2.454], [5.405, 3.438, 7.924], [8.059, 9.797, 1.949], [4.882, 6.655, 8.751], [6.044, 9.643, 10.104], [0.31, 4.605, 7.168], [2.688, 5.954, 1.388]], "N": [[8.702, 8.033, 1.497], [2.127, 1.676, 9.164], [0.139, 9.79, 5.723], [8.376, 1.67, 5.681], [7.822, 7.52, 6.774], [2.536, 7.987, 5.699], [7.54, 1.237, 0.858], [0.982, 2.585, 6.391], [4.412, 5.735, 5.493]], "O": [[6.696, 6.594, 2.627], [3.791, 1.488, 1.629], [7.818, 9.181, 3.946], [1.032, 6.736, 0.628], [1.727, 2.415, 3.296], [9.792, 3.922, 4.321], [3.541, 3.487, 7.336], [9.4, 6.706, 4.066], [6.411, 7.932, 9.224], [2.161, 9.055, 8.355], [9.715, 1.103, 8.505], [3.788, 3.231, 4.352], [5.076, 3.821, 2.294], [7.658, 2.878, 3.119], [0.364, 4.242, 9.28], [6.135, 5.276, 7.8], [5.524, 8.974, 1.751], [0.318, 6.847, 7.282], [1.075, 9.837, 0.947], [5.273, 8.173, 4.37], [2.613, 3.847, 1.003], [4.868, 3.027, 9.725], [1.731, 4.992, 5.738], [7.211, 0.1, 8.267], [6.925, 4.761, 4.81], [3.142, 0.663, 6.462], [2.168, 10.029, 3.517], [9.495, 0.793, 2.963], [5.764, 2.714, 6.076], [1.69, 5.185, 3.09], [8.703, 6.158, 9.343], [8.533, 4.535, 6.717], [9.863, 8.735, 9.175], [5.335, 0.766, 3.685], [6.098, 10.119, 6.158], [4.471, 6.027, 0.432], [4.796, 8.299, 7.296], [6.868, 4.745, 0.458], [9.197, 4.97, 1.789], [3.026, 6.265, 7.982], [4.535, 0.306, 9.141], [7.281, 2.581, 8.27], [0.243, 2.243, 1.164], [3.455, 7.229, 2.719]]}}, "run_times": ["melt and quench on the learned potential PET-MAD-S 1.6 (with VASP's single points, to correct its pressure), 6 runs (96 to 98 atoms): 5,307 to 5,393 s each on 4 vCPUs (AMD EPYC).", "r²SCAN+rVV10 relaxation in VASP, 6 runs (96 to 98 atoms): 162 to 353 s each on 16 vCPUs (AMD EPYC, Intel Xeon).", "r²SCAN response to a field in VASP, 4 runs (96 to 98 atoms): 753 to 1,519 s each on 16 vCPUs (AMD EPYC).", "r²SCAN+rVV10 force constants in VASP, 4 runs (96 to 98 atoms): 373 to 791 s each on 16 vCPUs (AMD EPYC, Intel Xeon).", "r²SCAN+rVV10 elastic constants in VASP, 6 runs (96 to 98 atoms): 526 to 1,005 s each on 16 vCPUs (AMD EPYC, Intel Xeon).", "HSE06 levels in VASP, 4 runs (96 to 98 atoms): 101 to 155 s each on 16 vCPUs (AMD EPYC, Intel Xeon).", "r²SCAN optical spectrum in VASP, 4 runs (96 to 98 atoms): 291 to 430 s each on 16 vCPUs (AMD EPYC)."]}